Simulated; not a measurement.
{"formula": "NiI2", "space_group": "R-3m", "property": "magnetic ground state among collinear orders", "method": {"name": "r²SCAN+U+rVV10 (U = 2.4 eV on Ni)", "program": "dft", "known_error": "On oxides and halides with a U in our tests, it told rightly whether a magnet has a net moment or is an antiferromagnet in 158 of 184, missed measured ordered moments by 0.3 μB on average, and gave an order to 10 of 11 that really have none. Its competing phases and elements may have used one too. Put on one zero, their energies agreed within 0.13 meV per atom in nine of ten, but about one magnetic run in fifty ended in another state."}, "notes": ["The moments are spins alone, and a site's is that within a sphere whose radius is about 0.4 of its atom's shortest bond.", "The values with spin–orbit coupling rest on a further run, with no atom moved and the spins started along c. All the others leave it out.", "In our tests on five chlorides and bromides, the gap in r²SCAN with a U was up to 1.5 eV too narrow.", "With spin–orbit coupling a gap in r²SCAN+U+rVV10 is usually too narrow, so it needn't be nearer the real one than the gap without."], "caution": "Some of these results are doubtful; see the notes after them.", "values": {"magnetic_order": "antiferromagnetic", "kind_of_order_is_decided_in_this_method": true, "net_moment_μB_per_formula_unit": 0.0, "site_moments_μB": {"Ni": [1.52, -1.52], "I": [0.15, -0.15]}, "with_spin_orbit": {"sizes_of_spin_moments_μB": {"Ni": 1.51, "I": 0.15}}, "without_it_on_the_same_k_points": {"sizes_of_spin_moments_μB": {"Ni": 1.52, "I": 0.15}}, "list_of_orders": [{"order": "the ground state's order (spins opposed in none of the Ni–Ni pairs at 3.95 Å, none at 6.84 Å and all at 7.06 Å)", "energy_meV_per_magnetic_atom": -6.0}, {"order": "parallel spins", "energy_meV_per_magnetic_atom": 0}, {"order": "spins opposed in 2/3 of the Ni–Ni pairs at 3.95 Å, 1/3 at 6.84 Å and 1/3 at 7.06 Å", "energy_meV_per_magnetic_atom": 4.9}, {"order": "spins opposed in 2/3 of the Ni–Ni pairs at 3.95 Å, 1/3 at 6.84 Å and 2/3 at 7.06 Å", "energy_meV_per_magnetic_atom": 7.4}]}, "structure": {"cell": {"a": 3.948, "c": 19.913}, "sites": [["Ni", "3a", 0, 0, 0], ["I", "6c", 0, 0, 0.2555]], "relaxed_in": "r²SCAN+U+rVV10 (U = 2.4 eV on Ni)", "starting_structure": "a calculated one from the Materials Project"}, "ground_state": {"method": "r²SCAN+U+rVV10", "program": "dft", "energy_above_hull_meV_per_atom": 0}, "notes_on_the_results": {"notes": ["By their coarse meshes of k-points, the list's energies can be several meV off.", "Spins are parallel out to 6.84 Å, and opposed in all of the Ni–Ni pairs at 7.02 Å and in none at 7.90 Å. The spins form alternating (001) layers, 6.6 Å apart.", "This is the lowest state found from seven collinear starts. The list's distances and energies, per Ni, are from rougher runs with fewer k-points, on the structure relaxed from parallel spins. With the two compared states relaxed and with the full k-points, this state lies 6.3 meV per Ni below parallel spins. The list leaves out further states, from +13.5 up."]}}